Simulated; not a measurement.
{"formula": "CeAc(BO3)2", "space_group": "C2/c", "property": "refractive index and optical absorption", "method": {"name": "r²SCAN+U by independent particles, moved to HSE06's gap, without excitons, local fields, phonons or spin–orbit coupling", "program": "dft", "known_error": "We have no test on magnets, and in our tests on 54 other crystals with direct gaps over 1.2 eV, it missed the refractive index measured below the gap by 3% on average."}, "notes": ["Spin–orbit coupling, which is left out, splits a partly filled f shell, and may change the gap and this spectrum markedly.", "The onsets share the error of HSE06's gap. We have no test on such magnets, and in our tests on 44 magnetic insulators of 3d metals HSE06 missed the measured gap by 0.7 eV on average.", "Coordinates of k are in the reciprocal axes of the conventional cell.", "The remaining notes are on the crystal's structure and ground state.", "In our tests on UO₂, CeO₂ and CeF₃, the gap in r²SCAN+U was about 1 to 3 eV too narrow (against the measured gaps in Chen and Kaltsoyannis, J. Phys. Chem. C 126, 11426, 2022; Lukens et al., Chemical Science, 2023; and Itoh et al., Journal of Luminescence, 2009).", "r²SCAN+U can choose the wrong magnetic order, or give one to a crystal that really has none."], "caution": "Some of these results are doubtful; see the notes after them.", "structure": {"cell": {"a": 8.55, "b": 9.913, "c": 6.736, "beta": 110.18}, "sites": [["Ce", "4e", 0, 0.0977, 0.25], ["Ac", "4e", 0, 0.6513, 0.25], ["B", "8f", 0.2429, 0.3845, 0.216], ["O", "8f", 0.1026, 0.118, 0.6269], ["O", "8f", 0.1591, 0.2658, 0.1499], ["O", "8f", 0.1862, 0.4971, 0.6098]], "relaxed_in": "r²SCAN+U (U = 1 eV on Ce)", "starting_structure": "a calculated one from the Alexandria database"}, "values": {"refractive_index_at_long_wavelengths": 1.75, "electronic_permittivity": 3.06, "refractive_index_at_589_nm": 1.76, "refractive_index_at_589_nm_by_polarisation": {"at 34° from a": 1.72, "at 54° from c": 1.78, "along b": 1.79}, "birefringence_at_long_wavelengths": 0.063, "birefringence_at_589_nm": 0.066, "abbe_number": 69, "onset_of_direct_absorption_at_1_per_μm_eV": 4.42, "onset_above_band_gap_eV": 0.16, "onset_of_direct_absorption_at_10_per_μm_eV": 7.94, "direct_absorption_at_589_nm_per_μm": 0, "efficiency_of_an_ideal_solar_cell_0.5_μm_thick_by_direct_absorption_percent": 0.0}, "ground_state": {"method": "r²SCAN+U", "program": "dft", "energy_above_hull_meV_per_atom": 21, "magnetic_order": "ferromagnetic", "kind_of_order_is_decided_in_this_method": false}, "notes_on_the_results": {"notes": ["Every transition is moved up by 2.32 eV, which makes the least direct gap 4.27 eV, as in HSE06. That is also its band gap, to within 0.02 eV.", "The transition across r²SCAN+U's least direct gap, at the zone-boundary point k = (0, 1, 0), is forbidden or nearly so: its Kane energy 2|p|²/m is under 0.01 eV. No transition at that point up to 3.0 eV higher has a mean Kane energy of 1 eV.", "Some polarisation reaches 1 per μm at 4.36 eV, but from 4.60 to 5.10 eV none does, and only at 6.25 eV do they all. The first polarisation lies along b and the last at 33° from a, 90° apart. In between, the strongest absorption falls back to 0.00 per μm, at 4.88 eV.", "The shift exceeds the gap that it corrects, so the strength of the absorption near the edge is uncertain. Where that absorption is strong, the index is uncertain too, even at long wavelengths. In a magnet one shift for all transitions is crude, and those within an ion's own shell, which colour many such crystals, are missing. r²SCAN+U misplaces the f levels of Ce, so the transitions from or to them are unreliable.", "A weaker band lies below the main absorption, and the onset at 1 per μm may be either's.", "The remaining notes are on the crystal's structure and ground state.", "The magnetic order is undecided, since the lowest states are too close to rank with confidence.", "The gap depends on the order: in r²SCAN+U and on the same k-points, another state, with opposed spins and no net moment, has a gap that is 0.12 eV wider."]}, "run_times": {"this_property": ["HSE06 single point with band energies (20 atoms, 45 k-points, bands at 5 k-points, spin-polarised): 6.0 min on 32 vCPUs (Intel Xeon).", "r²SCAN+U single point with independent-particle optics, 2 runs (20 atoms, 160 k-points, spin-polarised): 71 s (1 k-point for the optics, 77 empty bands) and 22 min (107 empty bands, k·p interpolation between the k-points) on 16 vCPUs (Intel Xeon).", "Together these used 9.3 vCPU-hours."]}}